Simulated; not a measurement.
{"formula": "HfCrSi", "space_group": "P4/nmm", "property": "magnetic ground state among collinear orders", "method": {"name": "r²SCAN", "program": "dft", "known_error": "On metals of V to Ni other than oxides and halides in our tests, it told rightly whether a magnet has a net moment or is an antiferromagnet in 82 of 96, made strong magnets' net moments 14% too large on average, and gave moments to 13 of 22 that have no magnetic order. Its competing phases and elements may have used any of our builds. Put on one zero, their energies agreed within 0.13 meV per atom in nine of ten, but about one magnetic run in fifty ended in another state."}, "notes": ["The moments are spins alone, and a site's is that within a sphere whose radius is about 0.4 of its atom's shortest bond.", "The values with spin–orbit coupling rest on a further run, with no atom moved and the spins started along c. All the others leave it out.", "Plain r²SCAN's moments in the antiferromagnetic metals that we tested were about right where the measured ones are large, but 1 to 2 μB too high where those are about 2 μB or less. Plain r²SCAN also gives moments, small or large, to many metals that have no magnetic order.", "r²SCAN's large moments on Cr made several metals' volumes over 5% too large in our tests."], "caution": "Some of these results are doubtful; see the notes after them.", "structure": {"origin_choice": 2, "cell": {"a": 3.709, "c": 6.989}, "sites": [["Hf", "2c", 0.25, 0.25, 0.3559], ["Cr", "2a", 0.75, 0.25, 0], ["Si", "2c", 0.25, 0.25, 0.7499]], "relaxed_in": "r²SCAN", "starting_structure": "a calculated one from the Alexandria database"}, "values": {"magnetic_order": "antiferromagnetic", "kind_of_order_is_decided_in_this_method": true, "net_moment_μB_per_formula_unit": 0.0, "site_moments_μB": {"Cr": [2.76, -2.76]}, "with_spin_orbit": {"sizes_of_spin_moments_μB": {"Cr": 2.76}}, "without_it_on_the_same_k_points": {"sizes_of_spin_moments_μB": {"Cr": 2.77}}, "list_of_orders": [{"order": "the ground state's order (spins opposed in all of the Cr–Cr pairs at 2.62 Å, none at 3.71 Å and all at 6.99 Å)", "energy_meV_per_magnetic_atom": -509}, {"order": "spins opposed in all of the Cr–Cr pairs at 2.62 Å, none at 3.71 Å and none at 6.99 Å", "energy_meV_per_magnetic_atom": -445}, {"order": "spins opposed in half of the Cr–Cr pairs at 2.62 Å, all at 3.71 Å and all at 6.99 Å", "energy_meV_per_magnetic_atom": -179}, {"order": "spins opposed in half of the Cr–Cr pairs at 2.62 Å, half at 3.71 Å and all at 6.99 Å", "energy_meV_per_magnetic_atom": -154}, {"order": "parallel spins", "energy_meV_per_magnetic_atom": 0}]}, "ground_state": {"method": "r²SCAN", "program": "dft", "energy_above_hull_meV_per_atom": 0}, "notes_on_the_results": {"notes": ["By their coarse meshes of k-points, the list's energies can be several meV off.", "The crystal's relaxation began in space group Pmmn with 6 atoms in the primitive cell, and ended within 0.03 Å of the higher symmetry of space group P4/nmm.", "Spins are opposed in all of the Cr–Cr pairs at 2.62 Å and in none at 3.71 Å.", "This is the lowest state found from 28 collinear starts. The list's distances and energies, per Cr, are from rougher runs with fewer k-points, on one structure close to the final one. With the two compared states relaxed and with the full k-points, this state lies 416 meV per Cr below parallel spins. The list leaves out further states, from −51 up."]}}